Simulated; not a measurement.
{"formula": "Hg2SIBr", "space_group": "C2/m", "property": "refractive index and optical absorption", "method": {"name": "r²SCAN+rVV10 by independent particles, moved to HSE06's gap, without excitons, local fields, phonons or spin–orbit coupling", "program": "dft", "known_error": "In our tests on 54 crystals with direct gaps over 1.2 eV, it missed the refractive index measured below the gap by 3% on average, while Abbe numbers were about a quarter too high, and absorption near the edge was often only half the measured."}, "notes": ["Local fields would lower the index and the absorption most for light polarised perpendicular to its chains. If p, d or f levels of Hg and I form a band edge, spin–orbit coupling mixes them, which can shrink the spread between polarisations.", "The onsets share the error of HSE06's gap. In our tests on 150 semiconductors to which it gave 1 to 4 eV, HSE06 missed the measured gap by 0.3 eV on average, and was up to about 1 eV too narrow in ionic ones.", "The remaining notes are on the crystal's structure and ground state.", "The gap in r²SCAN+rVV10 is typically 20 to 30% too narrow, by our tests."], "caution": "Some of these results are doubtful; see the notes after them.", "structure": {"cell": {"a": 13.603, "b": 4.251, "c": 11.567, "beta": 111.76}, "sites": [["Hg", "4i", 0.0611, 0, 0.3642], ["Hg", "4i", 0.3448, 0, 0.1534], ["S", "4i", 0.4684, 0, 0.7589], ["I", "4i", 0.1783, 0, 0.6177], ["Br", "4i", 0.1486, 0, 0.054]], "relaxed_in": "r²SCAN+rVV10", "starting_structure": "a calculated one from the Alexandria database"}, "values": {"refractive_index_at_long_wavelengths": 2.39, "electronic_permittivity": 5.7, "refractive_index_at_589_nm": 2.63, "refractive_index_at_589_nm_by_polarisation": {"at 34° from c": 2.45, "along b": 2.65, "at 55° from a": 2.76}, "birefringence_at_long_wavelengths": 0.268, "birefringence_at_589_nm": 0.306, "abbe_number": null, "onset_of_direct_absorption_at_1_per_μm_eV": 2.27, "onset_above_band_gap_eV": 0.24, "onset_of_direct_absorption_at_10_per_μm_eV": 2.94, "direct_absorption_at_589_nm_per_μm": 0, "efficiency_of_an_ideal_solar_cell_0.5_μm_thick_by_direct_absorption_percent": 15.3}, "ground_state": {"method": "r²SCAN+rVV10", "program": "dft", "energy_above_hull_meV_per_atom": 55, "magnetic_order": "none"}, "notes_on_the_results": {"notes": ["Every transition is moved up by 0.64 eV, which makes the least direct gap 2.12 eV, as in HSE06. The band gap in HSE06 is 2.03 eV, and without phonons nothing is absorbed between the two.", "The transition across r²SCAN+rVV10's least direct gap, at Γ, is allowed: its Kane energy 2|p|²/m is 1.07 eV, as a mean over polarisations.", "Some polarisation reaches 1 per μm at 2.14 eV, and at 2.78 eV all of them do, a spread of 0.64 eV. The first polarisation lies along b and the last at 34° from a, 90° apart.", "Up to 9 eV, the mean ε₂, smoothed by 0.1 eV, has peaks of 6.8 at 4.6 eV, 6.7 at 5.9 eV and 6.3 at 6.7 eV.", "The mean index rises by 0.2134 from 656 to 486 nm, for an Abbe number of 7.6, which doesn't count, since the crystal absorbs at or near those wavelengths.", "Sunlight (AM1.5G) offers 13.9 mA/cm² above the band gap of 2.03 eV, of which a film 500 nm thick on a mirror, with no reflection at its front, absorbs 9.6 by direct transitions. With only the radiative loss of a perfect absorber with that gap, a film's efficiency would be 15.3%.", "Spin–orbit coupling, which is left out, narrows the least direct gap by 0.15 eV, and may move the onsets by as much. The absorption at 589 nm could then be much stronger."]}, "run_times": {"this_property": ["HSE06 single point with band energies (10 atoms, 54 k-points, bands at 2 k-points): 31 s on 16 vCPUs (Intel Xeon).", "r²SCAN+rVV10 single point with independent-particle optics (10 atoms, 54 k-points, 125 bands, k·p interpolation between the k-points): 63 s on 4 vCPUs (Intel Xeon).", "r²SCAN+rVV10 single point with independent-particle optics (10 atoms, 54 k-points, 1 k-point for the optics, 17 empty bands): 48 s on 4 vCPUs (Intel Xeon).", "Together these used 16 vCPU-minutes."]}}